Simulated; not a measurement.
{"series": "Exchange of OEt in Ga(OEt)3 with a co-reactant, in the gas", "what_changes": "the co-reactant", "about": "These values are gathered from the members' own records, and the series may have further members that aren't given here. A pair of members is compared in the methods that have both. The methods disagree on it if two put it in opposite orders, each by more than any stated margin, and it's otherwise too close to tell if one is within that margin. Signs are counted likewise. A percentage is null where the mean size is within the margin. Agreement between methods doesn't show that they're right.", "quantities": [{"quantity": "the reaction's enthalpy at 298 K, in kJ/mol", "methods_and_checks": ["Single points, in Gaussian bases, on PBE0-D3(BJ) structures, with shared vibrational and spin–orbit terms. CCSD(T) is in a triple-zeta basis, with MP2's correction to quadruple zeta. A member may never have been made. The check that follows covers only the members that are marked as within it. On 30 measured exchange enthalpies (nearly all the mean, per ligand, of replacing all of a centre's halides, methyls or hydrides with HF or water), ωB97M-V is off by a mean of 5 kJ/mol (11%), and passes the marks that were set beforehand."], "members": [{"member": "HF, which leaves F on the centre and gives H–OEt", "ωB97M-V": -24.5, "PBE0-D3(BJ)": -23.8, "r²SCAN-D4": -26.5, "ωB97M(2)": -22.3, "CCSD(T)": -16.8}, {"member": "NH3, which leaves NH2 on the centre and gives H–OEt", "ωB97M-V": 17.5, "PBE0-D3(BJ)": 16.2, "r²SCAN-D4": 21.7, "ωB97M(2)": 20.2, "CCSD(T)": 19.4}, {"member": "H2O, which leaves OH on the centre and gives H–OEt", "ωB97M-V": 0.8, "PBE0-D3(BJ)": 0.4, "r²SCAN-D4": 1.2, "ωB97M(2)": 1.4, "CCSD(T)": 3.0}, {"member": "H2S, which leaves SH on the centre and gives H–OEt", "ωB97M-V": -32.9, "PBE0-D3(BJ)": -39.8, "r²SCAN-D4": -33.5, "ωB97M(2)": -31.3, "CCSD(T)": -29.8}], "agreement": {"margin": 4.0, "all methods": {"on_each_member's_sign": {"agree": 3, "disagree": 0, "too_close_to_tell": 1}, "on_each_pair's_order": {"agree": 6, "disagree": 0}}, "PBE0-D3(BJ) against ωB97M-V": {"on_each_member's_sign": {"agree": 3, "disagree": 0, "too_close_to_tell": 1}, "on_each_pair's_order": {"agree": 6, "disagree": 0}, "mean_difference": -1.98, "mean_absolute_difference_as_percent_of_the_mean_size": 12.3, "mean_absolute_difference_in_changes_between_members_as_percent_of_their_mean_size": 13.4}, "r²SCAN-D4 against ωB97M-V": {"on_each_member's_sign": {"agree": 3, "disagree": 0, "too_close_to_tell": 1}, "on_each_pair's_order": {"agree": 6, "disagree": 0}, "mean_difference": 0.5, "mean_absolute_difference_as_percent_of_the_mean_size": 9.5, "mean_absolute_difference_in_changes_between_members_as_percent_of_their_mean_size": 11.1}, "ωB97M(2) against ωB97M-V": {"on_each_member's_sign": {"agree": 3, "disagree": 0, "too_close_to_tell": 1}, "on_each_pair's_order": {"agree": 6, "disagree": 0}, "mean_difference": 1.77, "mean_absolute_difference_as_percent_of_the_mean_size": 9.4, "mean_absolute_difference_in_changes_between_members_as_percent_of_their_mean_size": 3.9}, "CCSD(T) against ωB97M-V": {"on_each_member's_sign": {"agree": 3, "disagree": 0, "too_close_to_tell": 1}, "on_each_pair's_order": {"agree": 6, "disagree": 0}, "mean_difference": 3.72, "mean_absolute_difference_as_percent_of_the_mean_size": 19.7, "mean_absolute_difference_in_changes_between_members_as_percent_of_their_mean_size": 10.4}}}, {"quantity": "the saddle point's enthalpy over the separate reactants at 298 K, in kJ/mol", "methods_and_checks": ["Single points, in Gaussian bases, on PBE0-D3(BJ) structures, with shared vibrational and spin–orbit terms. CCSD(T) is in a triple-zeta basis, with MP2's correction to quadruple zeta. A member may never have been made. The check that follows covers only the members that are marked as within it. A check on 9 measured activation energies (of β-hydride elimination from alkyls of B, Al and Ga, and of the decay of SiH4, Si2H6 and GeH4) missed its marks, as only 5 gave a saddle in PBE0. With ωB97M-V added for such saddles, 9 of the same cases give one, and ωB97M-V is off by a mean of 10 kJ/mol (6.3%), and most on Si2H6, whose saddle lies under its products. Its changes between like molecules are 83% off, and too few are clear for a verdict. Any complex of the two reactants isn't calculated here. Where a Lewis acid meets a base such as NH3 or H2O, the barrier from their complex can be higher by 100 kJ/mol or more."], "members": [{"member": "NH3, which leaves NH2 on the centre and gives H–OEt", "note": "The saddle lies below the separate reactants, which first bind to each other. In enthalpy the saddle lies below the separate products, so parting those takes more than this barrier.", "ωB97M-V": -23.8, "PBE0-D3(BJ)": -32.1, "r²SCAN-D4": -32.9, "ωB97M(2)": -20.3, "CCSD(T)": -22.7}, {"member": "H2O, which leaves OH on the centre and gives H–OEt", "note": "The saddle lies below the separate reactants, which first bind to each other. In enthalpy the saddle lies below the separate products, so parting those takes more than this barrier.", "ωB97M-V": -36.1, "PBE0-D3(BJ)": -40.9, "r²SCAN-D4": -46.7, "ωB97M(2)": -33.0, "CCSD(T)": -33.9}, {"member": "H2S, which leaves SH on the centre and gives H–OEt", "note": "The saddle lies below the separate reactants, which first bind to each other.", "ωB97M-V": -18.8, "PBE0-D3(BJ)": -33.0, "r²SCAN-D4": -36.1, "ωB97M(2)": -17.7, "CCSD(T)": -17.5}], "agreement": {"margin": 4.0, "all methods": {"on_each_member's_sign": {"agree": 3, "disagree": 0}, "on_each_pair's_order": {"agree": 2, "disagree": 0, "too_close_to_tell": 1}}, "PBE0-D3(BJ) against ωB97M-V": {"on_each_member's_sign": {"agree": 3, "disagree": 0}, "on_each_pair's_order": {"agree": 2, "disagree": 0, "too_close_to_tell": 1}, "mean_difference": -9.1, "mean_absolute_difference_as_percent_of_the_mean_size": 34.7, "mean_absolute_difference_in_changes_between_members_as_percent_of_their_mean_size": 54.3}, "r²SCAN-D4 against ωB97M-V": {"on_each_member's_sign": {"agree": 3, "disagree": 0}, "on_each_pair's_order": {"agree": 2, "disagree": 0, "too_close_to_tell": 1}, "mean_difference": -12.3, "mean_absolute_difference_as_percent_of_the_mean_size": 47.0, "mean_absolute_difference_in_changes_between_members_as_percent_of_their_mean_size": 47.4}, "ωB97M(2) against ωB97M-V": {"on_each_member's_sign": {"agree": 3, "disagree": 0}, "on_each_pair's_order": {"agree": 2, "disagree": 0, "too_close_to_tell": 1}, "mean_difference": 2.57, "mean_absolute_difference_as_percent_of_the_mean_size": 9.8, "mean_absolute_difference_in_changes_between_members_as_percent_of_their_mean_size": 13.9}, "CCSD(T) against ωB97M-V": {"on_each_member's_sign": {"agree": 3, "disagree": 0}, "on_each_pair's_order": {"agree": 3, "disagree": 0}, "mean_difference": 1.53, "mean_absolute_difference_as_percent_of_the_mean_size": 5.8, "mean_absolute_difference_in_changes_between_members_as_percent_of_their_mean_size": 6.4}}}]}